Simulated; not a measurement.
{"formula": "NaCrP2S7", "space_group": "C2", "property": "band gap", "method": {"name": "HSE06, without phonons or spin–orbit coupling", "program": "dft", "known_error": "In our tests on 44 magnetic insulators of 3d metals, HSE06 missed the measured gap, mostly an edge of absorption, by 0.7 eV on average, and was usually too wide."}, "notes": ["Whether the gap is direct is judged in the zone of the magnetic cell, which is twice as large as the crystal's primitive cell and folds its bands.", "HSE06 can open a false gap in a magnetic chalcogenide, pnictide or intermetallic compound of V, Cr, Fe, Co or Ni that is really a metal, or make a real gap far too wide: in one of our tests three times the measured one.", "Excitations within a partly filled d shell can absorb light far below this gap.", "The remaining notes are on the crystal's structure and ground state.", "r²SCAN can choose the wrong magnetic order, or give one to a crystal that really has none."], "caution": "The crystal's structure or ground state is in some doubt; see the notes after the results.", "values": {"band_gap_eV": 3.03, "gap_type": "indirect, but nearly direct", "least_direct_gap_eV": 3.05}, "structure": {"cell": {"a": 8.596, "b": 9.682, "c": 6.387, "beta": 101.34}, "sites": [["Na", "2a", 0, 0, 0], ["Cr", "2b", 0, 0.3029, 0.5], ["P", "4c", 0.205, 0.6506, 0.5763], ["S", "2b", 0, 0.7786, 0.5], ["S", "4c", 0.1641, 0.4746, 0.7254], ["S", "4c", 0.1483, 0.2754, 0.2194], ["S", "4c", 0.1896, 0.1351, 0.6797]], "relaxed_in": "r²SCAN", "starting_structure": "a calculated one from the Open Quantum Materials Database"}, "ground_state": {"method": "r²SCAN", "program": "dft", "energy_above_hull_meV_per_atom": 22, "band_gap_eV": 2.13, "magnetic_order": "antiferromagnetic"}, "notes_on_the_results": {"notes": ["The remaining notes are on the crystal's structure and ground state.", "The crystal's relaxation moved far from the starting structure."]}, "run_times": {"this_property": ["HSE06 single point with band energies (22 atoms, 18 k-points, bands at 7 k-points, spin-polarised): 71 s on 16 vCPUs (AMD EPYC)."]}}